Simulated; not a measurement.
{"formula": "Y2Fe", "space_group": "C2/m", "property": "relaxed structure and formation energy", "method": {"name": "r²SCAN", "program": "dft", "known_error": "On magnetic metals in our tests, it missed measured formation enthalpies by 0.08 eV per atom and volumes by 2% on average. Its competing phases and elements may have used any of our builds. Put on one zero, their energies agreed within 0.13 meV per atom in nine of ten, but about one magnetic run in fifty ended in another state."}, "notes": ["A learned potential took the relaxation's first steps, and DFT finished it. No distortion of lower symmetry was looked for, except any that an order of spins or orbitals brings, so the crystal may be unstable against one.", "The hull is built from a list of measured and predicted phases of these elements, in the same method. Most of those were relaxed by a learned potential and then loosely by DFT, which in a few left the potential's cell as it was.", "In our tests the cohesive energies of 22 transition metals missed by 0.4 eV per atom on average, and a compound carries its elements' errors in proportion.", "The states at the Fermi level are averaged over about 0.1 eV.", "A label such as Y1 counts that element's sites, in the structure's order.", "The formation energy is relative to hcp Y (ferromagnetic in r²SCAN, unlike the real metal; the moments lower that metal by about 40 meV per Y atom) and ferromagnetic bcc Fe.", "Our list of phases has no other structure of this formula, so none was compared.", "r²SCAN puts the magnetic metals Cr, Fe and Co too low in energy beside many of their compounds, so one that has been made can seem unstable, most of all where that element is among its competing phases. In our tests, the formation energies of CoSb, Co₂P, Zr₂Co, HfCo₂, FeGe, FeSi and Cr₃Si lay about 0.1 to 0.2 eV per atom above measured ones, but those of Pt's alloys with Cr or Fe (CrPt₃, FePt, FePt₃ and Fe₃Pt) lay about as far below.", "r²SCAN can give a metal moments that are too large, or that the real one lacks, and can choose the wrong order."], "values": {"formation_energy_eV_per_atom": 0.09, "energy_above_hull_meV_per_atom": 98, "cohesive_energy_eV_per_atom": 4.21, "band_gap_eV": 0.0, "states_at_fermi_level_per_eV_per_atom": 0.73, "unenhanced_sommerfeld_coefficient_mJ_per_K2_per_mol_of_atoms": 1.71, "density_g_per_cm3": 4.99, "volume_Å3_per_atom": 25.93, "magnetic_order": "antiferromagnetic", "kind_of_order_is_decided_in_this_method": true, "net_moment_μB_per_formula_unit": 0.0, "dimensions_of_bonding": 3, "is_polar": false, "nearest_neighbours_Å": {"Fe–Fe": 2.35, "Y–Fe": 2.89}, "neighbours": {"Y1": "4 Fe (2 at 2.89 and 2 at 2.94 Å) and 10 Y at 3.62 to 3.86 Å", "Y2": "3 Fe (2 at 2.92 and 1 at 3.10 Å) and 8 Y at 3.50 to 3.69 Å", "Fe": "1 Fe at 2.35 Å and 7 Y at 2.89 to 3.10 Å"}, "lowest_mixture_of_other_formulas": [{"formula": "Y", "share_of_atoms": 0.58}, {"formula": "Y6Fe23", "space_group": "Fm-3m", "share_of_atoms": 0.42, "formation_energy_eV_per_atom": -0.017, "structure_is_from": "the Materials Project"}], "energy_above_that_mixture_meV_per_atom": 98}, "structure": {"cell": {"a": 12.326, "b": 3.807, "c": 8.263, "beta": 126.61}, "sites": [["Y", "4i", 0.0809, 0, 0.3683], ["Y", "4i", 0.3246, 0, 0.9126], ["Fe", "4i", 0.3943, 0, 0.3406]], "relaxed_in": "r²SCAN", "before_relaxation": {"source": "a calculated one from the Alexandria database", "space_group": "C2/m", "cell": {"a": 11.576, "b": 3.954, "c": 8.07, "beta": 127.55}, "sites": [["Y", "4i", 0.0744, 0, 0.3612], ["Y", "4i", 0.3132, 0, 0.9005], ["Fe", "4i", 0.3986, 0, 0.3372]]}}, "run_times": {"relaxation_and_ground_state": ["The learned potential PET-OMat, first guess at the structure, which DFT may not use (6 atoms): 12 s on 4 vCPUs (AMD EPYC).", "r²SCAN single point, 4 runs (6 atoms, spin-polarised): from 32 s (225 k-points, light settings) to 2.3 min (72 k-points) on 4 vCPUs (AMD EPYC), summing to 4.1 min.", "r²SCAN relaxation, 3 runs (spin-polarised): from 26 s (6 atoms, 288 k-points, 6 steps) to 34 s (12 atoms, 120 k-points, 7 steps) on 16 vCPUs (AMD EPYC), summing to 90 s.", "r²SCAN single point, 11 runs (6 atoms, light settings): from 10 s (225 k-points, spin-polarised) to 48 s (200 k-points, spin-polarised) on 4 vCPUs (AMD EPYC), summing to 3.6 min.", "r²SCAN single point, 16 runs (spin-polarised): from 8 s (12 atoms, 120 k-points, light settings) to 33 s (12 atoms, 96 k-points, light settings) on 16 vCPUs (AMD EPYC), summing to 5.1 min.", "r²SCAN single point with band energies (12 atoms, 324 k-points, bands at 214 k-points, spin-polarised): 50 s on 16 vCPUs (AMD EPYC).", "Together these used 2.5 vCPU-hours."]}}